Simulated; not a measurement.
{"film": "amorphous InGaZnO₄ (cooled at 3 K/ps)", "defect": "one added H", "method": "Plane-wave PAW DFT in VASP 6.6.1, with the potentials In_d, Ga_d_GW, Zn, O and H, at 450 eV, in a periodic amorphous cell of about 72 metal atoms, made self-consistent at the one k-point (¼, ¼, ¼). Each run begins with a rough one in PBEsol, which in a charged cell gives a BRMIX warning, as it starts from neutral atoms. Every run is a single point at a structure that r²SCAN relaxed in our DFT code, in a cell that a learned potential had quenched. A defect's structure is a minimum from a search about one site. It needn't be the lowest there, nor its charge the stable one. The cell has one defect for about 100 O, and a uniform background cancels any charge. Its O are matched to the perfect film's by the least movement, which also names any vacant site, and a distance from the defect is from the nearest of that site and its H. The O K edge is the absorption of X-rays by one O's 1s electron, in the dipole approximation, as the mean of three polarisations. The cell is made self-consistent, without spin, with a whole 1s electron or half of one taken from that O and from the cell, in the meta-GGA r²SCAN or LAK. With that density held, the empty levels are found at four special k-points. A line's energy is its level, plus the cost in total energy of the whole hole in the same functional, plus one constant for each method, which puts crystalline ZnO's highest peak at 537.6 eV, the median of seven published spectra, which span 1.1 eV. Lines are Gaussians, 1 eV wide at half height, and there are no vibrations or excitations of a second electron. Everything is for 528 to 548 eV. The edge is where the cross-section first reaches 0.25 Mb, the mean energy is weighted by it, and a peak is a maximum that stands out by 3% of the highest. An initial-state shift is the depth of r²SCAN's 1s level with no hole, less the mean in the perfect cell. For that, the levels of the half of the atoms that lie furthest from the defect are aligned with the perfect cell's. The O is the hydroxyl's, or at a vacancy the one within 4 Å whose level the vacancy changes most, up or down. It's compared with the O at the same site of the perfect film. A film's spectrum would be the mean over all its O. The initial-state shifts aren't corrected for the charged defect's periodic images or background. In, Ga and Zn count as bonded to O within 2.65, 2.35 and 2.5 Å, and to H within 2.45, 2.2 and 2.25, and H to O within 1.3.", "film's_making": "The film is modelled by 8 cubic, periodic and stoichiometric cells of 168 atoms, with no surface and no hydrogen of their own. A learned potential cooled each from a melt, at 3 K/ps from 1,900 to 700 K, at no pressure. r²SCAN relaxed the cells to zero pressure, though a cube keeps a shear stress of about 1 GPa, and aged them: it put a vacancy (neutral, and +2) or a proton at each O, or a hydride beside each metal atom, relaxed, undid that and relaxed again, and kept any form that was over 0.04 eV lower with no O–O or metal–metal bond. A wider search can still find lower ones. A sputtered or ALD film isn't made so, and its structure may differ.", "known_errors": "At three sites in r²SCAN with a whole hole, a 3×3×3 mesh in place of the four k-points changed the cross-section by 1% on average, and moved the edge and peaks by at most 0.1 eV, though a faint peak can come or go. No larger cell was tried, and no second code has repeated a spectrum.", "lab_check": "Six measured peaks of crystalline β-Ga₂O₃, In₂O₃ and Mg(OH)₂ were compared with our nearest ones. On the scale that we had fixed beforehand, from the highest peaks of ZnO and MgO, r²SCAN's with a whole hole were 1.0 eV off on average, or 30% of the peaks' spacing, which misses our bar of 15%. That matched different peaks of MgO, so after seeing the spectra we set the scale here on ZnO alone. On it the miss is 0.5 eV (15%) with a whole hole in either functional, which is no fresh test. Half a hole does as well on the oxides, but gives no separate first peak in the hydroxide. The heights weren't checked, and we found no measured spectrum of a film like these or of a defect.", "series": "O K edges: added H atoms in amorphous InGaZnO₄ (cooled at 3 K/ps)", "cell": {"name": "cell 4, site 88", "atoms_with_no_defect": "In24 Ga24 Zn24 O96", "side_Å": 12.76, "film's_density_g/cm³": 5.88}, "charge": "+1", "hydrogen_is": "a hydroxyl", "atoms_within_4_Å_of_the_defect_or_described_below,_by_their_numbers_in_this_cell,_xyz_in_Å": "H 168: 0.00 0.00 0.00; O 84: 0.35 0.84 0.36; O 136: -1.49 -0.55 -0.92; O 88: 1.58 -1.16 -0.52; Ga 47: 2.26 0.18 0.60; Ga 30: -1.07 1.63 1.35; In 11: -1.27 1.42 -1.81; Ga 40: -2.92 -0.77 0.26; Ga 33: -1.19 -2.18 -1.76; O 166: -2.61 0.53 1.48; O 87: -1.54 2.66 -0.08; Zn 62: -0.66 -2.61 1.67; O 130: 2.07 0.20 2.43; In 2: 1.70 -1.00 -2.56; O 129: 0.22 0.59 -3.25; O 100: -0.69 -3.27 -0.32; O 89: -0.62 1.84 3.08; O 97: 3.26 1.71 0.14; O 138: -0.76 -1.47 3.30; O 96: 1.78 3.11 -1.38; O 153: 0.03 -2.28 -3.11; O 126: -2.80 -2.36 1.20; O 134: 1.63 -2.93 1.91; In 20: 2.65 -2.91 -0.03", "O": "atom 84", "is": "a hydroxyl's O", "neighbours_(and_how_many_O_each_metal_has)": "Ga at 1.90 Å (4 O), Ga at 2.03 Å (5 O); H at 0.978 Å", "from_the_defect_Å": 0.98, "in_the_perfect_film": "Ga at 1.82 Å (4 O), Ga at 1.86 Å (4 O), In at 2.23 Å (6 O)", "moved_from_there_Å": 0.49, "initial-state_shift_in_r²SCAN_eV": 0.61, "of_which_the_change_from_the_perfect_film_eV": 1.06, "absorption_in_the_perfect_film": {"cross-section_in_Mb_at_every_0.5_eV_from_528_eV": {"r²SCAN, whole hole": "0.00 0.00 0.00 0.00 0.00 0.01 0.03 0.07 0.18 0.36 0.60 0.77 0.81 0.83 0.86 0.85 0.77 0.73 0.86 0.89 0.87 0.89 0.79 0.67 0.55 0.47 0.45 0.43 0.42 0.43 0.40 0.36 0.34 0.32 0.34 0.36 0.35 0.35 0.34 0.33 0.35", "r²SCAN, half a hole": "0.00 0.00 0.00 0.00 0.01 0.03 0.06 0.11 0.21 0.34 0.48 0.58 0.66 0.80 0.92 0.86 0.74 0.85 0.97 0.95 1.12 1.17 1.05 0.88 0.73 0.66 0.60 0.54 0.53 0.54 0.49 0.43 0.40 0.40 0.41 0.41 0.41 0.40 0.37 0.37 0.41", "LAK, whole hole": "0.00 0.00 0.00 0.00 0.00 0.01 0.03 0.08 0.18 0.38 0.61 0.78 0.80 0.80 0.84 0.84 0.75 0.71 0.83 0.85 0.83 0.87 0.78 0.65 0.54 0.46 0.45 0.43 0.42 0.41 0.36 0.33 0.32 0.32 0.33 0.35 0.34 0.34 0.33 0.32 0.34"}, "peaks_in_eV_(and_Mb)": {"r²SCAN, whole hole": "535.2 (0.86), 537.3 (0.90), 538.4 (0.90), 545.4 (0.36)", "r²SCAN, half a hole": "535.1 (0.93), 538.3 (1.18)", "LAK, whole hole": "535.3 (0.85), 537.3 (0.86), 538.4 (0.87), 545.5 (0.35)"}, "edge_eV": {"r²SCAN, whole hole": 532.23, "r²SCAN, half a hole": 532.18, "LAK, whole hole": 532.2}, "mean_energy_eV": {"r²SCAN, whole hole": 538.71, "r²SCAN, half a hole": 539.05, "LAK, whole hole": 538.66}}, "absorption_with_the_defect": {"cross-section_in_Mb_at_every_0.5_eV_from_528_eV": {"r²SCAN, whole hole": "0.00 0.00 0.00 0.00 0.00 0.00 0.00 0.00 0.01 0.03 0.07 0.16 0.30 0.49 0.70 0.84 0.87 0.84 0.95 1.07 1.13 1.22 1.27 1.35 1.17 0.90 0.74 0.64 0.53 0.42 0.37 0.35 0.35 0.36 0.34 0.34 0.37 0.39 0.39 0.36 0.37", "r²SCAN, half a hole": "0.00 0.00 0.00 0.00 0.00 0.00 0.00 0.01 0.02 0.05 0.09 0.17 0.26 0.37 0.49 0.59 0.67 0.76 0.81 0.76 0.78 0.81 0.85 1.15 1.52 1.76 1.63 1.24 0.86 0.65 0.56 0.50 0.47 0.43 0.40 0.42 0.46 0.46 0.45 0.45 0.43", "LAK, whole hole": "0.00 0.00 0.00 0.00 0.00 0.00 0.00 0.00 0.01 0.02 0.07 0.15 0.29 0.49 0.70 0.83 0.84 0.81 0.95 1.09 1.12 1.18 1.21 1.28 1.15 0.89 0.73 0.64 0.55 0.45 0.38 0.35 0.33 0.35 0.34 0.33 0.36 0.38 0.37 0.36 0.35"}, "peaks_in_eV_(and_Mb)": {"r²SCAN, whole hole": "535.8 (0.88), 539.5 (1.35)", "r²SCAN, half a hole": "537.0 (0.81), 540.6 (1.77)", "LAK, whole hole": "535.8 (0.85), 539.5 (1.28)"}, "edge_eV": {"r²SCAN, whole hole": 533.84, "r²SCAN, half a hole": 533.93, "LAK, whole hole": 533.88}, "mean_energy_eV": {"r²SCAN, whole hole": 539.66, "r²SCAN, half a hole": 540.4, "LAK, whole hole": 539.67}}, "change_from_the_perfect_film_eV": {"edge": {"r²SCAN, whole hole": 1.61, "r²SCAN, half a hole": 1.75, "LAK, whole hole": 1.68}, "mean energy": {"r²SCAN, whole hole": 0.95, "r²SCAN, half a hole": 1.35, "LAK, whole hole": 1.01}}, "run_times": ["r²SCAN ground state, with core levels and field gradients, in VASP, 2 runs (168 to 169 atoms): 926 to 1,083 s each on 16 vCPUs (AMD EPYC).", "r²SCAN single point with a core hole, and its absorption at that density, in VASP, 2 runs (168 to 169 atoms): 2,490 to 3,476 s each on 16 vCPUs (AMD EPYC, Intel Xeon).", "r²SCAN single point with half a core hole, and its absorption at that density, in VASP, 2 runs (168 to 169 atoms): 2,265 to 2,725 s each on 16 vCPUs (AMD EPYC).", "LAK single point with a core hole, and its absorption at that density, in VASP, 2 runs (168 to 169 atoms): 1,584 to 2,975 s each on 16 vCPUs (AMD EPYC, Intel Xeon).", "LAK ground state, with core levels and field gradients, in VASP, 2 runs (168 to 169 atoms): 609 to 883 s each on 16 vCPUs (AMD EPYC, Intel Xeon)."]}